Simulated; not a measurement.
{"formula": "CsTl2Br4", "space_group": "Cmcm", "property": "plasma frequency and Fermi velocity", "method": {"name": "r²SCAN+rVV10", "program": "The DFT code and BoltzTraP2 26.3.1", "known_error": "In our tests on 28 metals, its plasma frequencies missed the measured ones by 13% in the median and were mostly too high, most of all in the magnets Fe and FeSn, at 1.7 and 2.6 times the measured."}, "notes": ["BoltzTraP2 interpolated the bands from 3702 irreducible k-points. The sums over the Fermi surface are at 300 K, without spin–orbit coupling. The plasma frequency is Drude's, unscreened. All electrons are taken to have one mean free path λ, which isn't calculated. Correlations that make electrons heavier are left out."], "structure": {"cell": {"a": 4.716, "b": 13.373, "c": 16.068}, "sites": [["Cs", "4c", 0, 0.1111, 0.25], ["Tl", "8f", 0, 0.3715, 0.0676], ["Br", "4a", 0, 0, 0], ["Br", "4c", 0, 0.4044, 0.25], ["Br", "8f", 0, 0.2796, 0.6056]], "relaxed_in": "r²SCAN+rVV10", "starting_structure": "a calculated one from the Alexandria database"}, "values": {"plasma_frequency_eV": 1.79, "rms_fermi_velocity_1e5_m_per_s": 2.92, "resistivity_times_mean_free_path_1e-16_ohm_m2": 47.5, "lowest_plasma_frequency_eV": 0.29, "highest_plasma_frequency_eV": 2.55, "resistivity_times_mean_free_path_along_best_axis_1e-16_ohm_m2": 25.5, "resistivity_times_mean_free_path_along_worst_axis_1e-16_ohm_m2": null}, "ground_state": {"method": "r²SCAN+rVV10", "program": "dft", "energy_above_hull_meV_per_atom": 83, "magnetic_order": "none"}, "notes_on_the_results": {"notes": ["The plasma frequency is 2.55 eV along c, 1.74 along a and 0.29 along b, with a root mean square of 1.79. On their own k-mesh, these sums have 0.52 states per eV and atom at the Fermi level.", "The resistivity times λ is 25.5 × 10⁻¹⁶ Ω m² along c, 43.2 along a and 1400 along b, with a harmonic mean of 47.5. A product of over 999 isn't given as a value, since it is only rough, and the k-mesh's noise can make it far too low."]}, "run_times": {"this_property": ["r²SCAN+rVV10 single point with band energies, 13 runs (14 atoms, 96 k-points): from 17 s (bands at 96 k-points) to 2.0 min (bands at 1,396 k-points) on 16 vCPUs (Intel Xeon), summing to 12 min.", "BoltzTraP2, band interpolation and Boltzmann transport, 5 runs (14 atoms, 3 bands): from 2 s (40 irreducible k-points) to 9 s (1,396 irreducible k-points) on 4 vCPUs (Intel Xeon), summing to 18 s.", "BoltzTraP2, band interpolation and Boltzmann transport (14 atoms, 3 bands, 3,702 irreducible k-points): 54 s on 32 vCPUs (AMD EPYC).", "Together these used 3.8 vCPU-hours."]}}